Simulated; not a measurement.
{"material": "amorphous Si₃₈Ge₃₁Se₃₁", "nominal_atomic_percent": {"Ge": 31.0, "Se": 31.0, "Si": 38.0}, "how_its_cells_were_made": "A learned potential (a NEP) cooled 6 melts of about 100 atoms (starting temperature 1200 K) at 0.7 K/ps, under 0.3 GPa, and another, PET-MAD, annealed them. VASP, in r²SCAN+rVV10 without spin, then relaxed each glass's atoms and volume at 0 K. The melts were cooled under a load, which was chosen to bring six trial glasses near their measured densities. So fast a quench leaves more disorder than a real glass has, and the composition may really crystallise or unmix.", "cell": "Number 2 of 6. One cell's values scatter about the glass's.", "atoms_in_the_cell": {"Ge": 31, "Se": 31, "Si": 38}, "structure": {"method": "A learned potential's quench, last relaxed in r²SCAN+rVV10 by our DFT code.", "cubic_cell_side_angstrom": 13.519, "positions_angstrom": {"Ge": [[1.86, 8.11, 5.21], [12.6, 6.66, 0.98], [6.89, 8.29, 12.77], [2.31, 6.23, 6.65], [8.69, 8.76, 1.05], [9.34, 11.52, 3.95], [3.17, 5.86, 13.44], [2.34, 1.14, 3.01], [6.5, 4.33, 0.28], [6.67, 2.58, 6.17], [11.76, 3.57, 11.33], [5.4, 7.54, 2.79], [1.67, 9.76, 6.97], [9.67, 4.78, 11.8], [5.84, 3.85, 4.1], [2.83, 8.77, 8.92], [1.64, 7.16, 1.41], [7.73, 0.17, 12.18], [11.32, 11.91, 0.59], [2.85, 3.93, 1.43], [3.51, 4.59, 3.75], [6.71, 9.62, 2.84], [3.1, 7.04, 3.44], [0.21, 3.14, 5.31], [8.83, 6.35, 2.02], [5.48, 6.57, 0.46], [1.15, 9.91, 12.64], [10.95, 8.18, 13.38], [6.12, 2.59, 2.01], [7.06, 5.98, 3.74], [1.9, 12.33, 12.79]], "Se": [[5.22, 2.37, 8.08], [1.64, 12.45, 1.8], [9.43, 11.4, 7.5], [3.97, 1.79, 1.1], [2.34, 9.39, 1.1], [3.99, 0.08, 4.42], [10.35, 13.38, 12.32], [12.75, 9.91, 3.22], [11.61, 10.59, 10.66], [4.26, 10.87, 8.79], [5.84, 7.75, 6.68], [4.41, 5.59, 9.64], [12.04, 4.25, 6.63], [7.81, 9.99, 4.91], [11.77, 7.91, 6.33], [7.26, 11.95, 10.43], [5.71, 11.46, 1.67], [7.99, 8.04, 10.69], [11.37, 6.92, 9.67], [4.85, 9.35, 11.98], [0.76, 6.18, 8.44], [1.87, 2.71, 9.26], [11.42, 1.18, 8.7], [8.74, 6.26, 5.47], [8.02, 5.18, 8.58], [4.08, 13.07, 12.02], [8.28, 1.84, 9.45], [7.11, 0.23, 5.93], [0.91, 12.57, 9.13], [5.97, 3.38, 11.67], [0.58, 0.64, 12.0]], "Si": [[11.59, 11.3, 4.66], [12.23, 10.13, 12.81], [5.19, 11.36, 10.99], [12.39, 6.16, 3.32], [2.63, 0.35, 6.22], [9.94, 7.09, 11.43], [12.88, 9.52, 7.56], [11.58, 11.36, 7.0], [13.13, 8.01, 4.52], [2.47, 11.95, 7.59], [2.21, 4.95, 9.75], [7.96, 1.0, 2.06], [13.14, 4.91, 12.93], [8.6, 0.27, 4.22], [12.98, 3.89, 3.16], [3.11, 2.43, 7.31], [12.73, 8.77, 9.78], [0.53, 3.5, 1.1], [2.36, 4.03, 5.76], [7.61, 12.51, 0.81], [0.37, 0.74, 5.67], [9.31, 11.11, 1.6], [1.31, 8.28, 10.82], [9.62, 2.57, 1.34], [10.2, 5.58, 3.83], [11.07, 2.0, 13.08], [10.68, 3.3, 3.29], [10.57, 1.45, 4.71], [12.82, 13.3, 7.57], [4.18, 7.05, 7.87], [7.91, 3.85, 10.47], [8.81, 4.59, 0.45], [8.55, 3.19, 7.58], [1.49, 5.93, 11.76], [10.7, 2.42, 6.87], [13.16, 1.48, 0.4], [12.35, 13.46, 4.09], [12.92, 13.24, 1.83]]}}, "density": {"method": "The volume that VASP's r²SCAN+rVV10 gave after the learned potential's quench.", "known_error": "It was about 4% under the measured density in 32 chalcogenide glasses and films.", "g_per_cm3": 3.88}, "thermal_conductivity": {"method": "Calculated by the harmonic theory of Allen and Feldman, in r²SCAN+rVV10 without spin, by our plane-wave PAW DFT code. That relaxed the cell's atoms again at its volume, to 0.003 eV/Å, and found its force constants by perturbation theory, at 300 eV and Γ. They were interpolated to 4×4×4 wavevectors. The long-ranged forces of the Born charges are left out in this cell, where the filled and empty levels at that k-point, which may be a defect's, lie within 0.5 eV, and the levels there are smeared by 0.05 eV. A mode's diffusivity sums its couplings to the others by the heat flux, and we gave that sum's delta function a Gaussian's standard deviation of 0.63 meV, which is four spacings of the lower half of the modes. The modes have Bose–Einstein statistics, and the structure is frozen at every temperature. Anharmonicity, the long free paths of sound waves, any electrons' heat and a film's interfaces are left out.", "known_error": "It usually reads low, and it failed its check on changes. For about 35 chalcogenide glasses and films at room temperature, it gave a median of about 0.75 of the measured value, and 0.6 to 1.15 for eight in ten. Most bulk selenides read about 0.7, as did Ge₂Sb₂Te₅, the best-measured film, while one laboratory's films and two Te-rich glasses mostly read high. It followed the changes among bulk Ge–Ga–Se glasses, but among like tellurides it did worse than assuming none. Other temperatures are unchecked, and many such glasses soften or crystallise below 600 K.", "at_300_k_w_per_m_k": 0.25, "along_x_y_and_z_at_300_k_w_per_m_k": [0.247, 0.279, 0.225], "by_temperature_w_per_m_k": {"100 K": 0.202, "150 K": 0.227, "200 K": 0.24, "250 K": 0.246, "300 K": 0.25, "400 K": 0.255, "500 K": 0.257, "600 K": 0.258}}, "run_times": ["r²SCAN+rVV10 relaxation, perturbation theory and Allen–Feldman sums in our DFT code (100 atoms): 586 s on 16 vCPUs (AMD EPYC)."]}